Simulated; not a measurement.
{"subject": "Segregation of Nb to the coincidence interface of Mo(110) with N-terminated wurtzite AlN(000-1)", "series": ["Guests at the coincidence interface of Mo(110) with N-terminated wurtzite AlN(000-1), in which the guest changes", "Nb at the interfaces of Mo (bcc), in which the other material or the faces that meet changes"], "method": "Plane-wave PAW r²SCAN, at a cutoff of 510 eV, with no spin–orbit coupling, zero-point energy or entropy. The periodic cell has 152 sites and one guest for every 0.84 nm² of the interface, 8.2 Å from its images. Its size is fixed, and its second interface, whose atoms are held, is 13.3 Å away across the Mo. The learned potential PET-MAD proposed forms at the interface from 27 starts. r²SCAN relaxed 7 of those forms, mostly the likeliest to be lowest. The perfect crystal, in a cell of 128 sites, was searched likewise. The starts had the guest both on sites and in holes, and an atom that it replaces goes to the perfect crystal. A guest beside a vacancy wasn't tried, and a large one may lie lower there. Nor was it tried on the sites of the AlN or inside that, where it may lie lower. Relaxations ran to 0.015 eV/Å, looser than the program's default, on 5 k-points with a Gaussian smearing of 0.25 eV. Each energy is a single point on 30 k-points, at a smearing of 0.15 eV, with a search for lower electronic states, extrapolated to no smearing. In those the program solves a few k-points and interpolates to the rest, which isn't its default, and the search's trials take a coarser mesh. The other cells' meshes are about as dense. The other methods are such single points on r²SCAN's lowest structures, scaled to their own volume of Mo: PBEsol (480 eV, lengths × 0.9932) and RPBE (480 eV, lengths × 1.008). Neighbours are an element's atoms up to 1.25 times as far as its nearest. A segregation energy is a form's energy less that of the guest's lowest form in the perfect crystal, so a negative one means that the interface binds it. Whether the guest would dissolve or precipitate isn't tested.", "known_errors": "In our tests on 6 cases at interfaces, twice the area moved the lowest segregation energy by 0.04 eV on average (8% of the mean size, and at most 0.11 eV), and the change in the work of separation by 0.07 eV on average (8% of the mean size, and at most 0.18 eV). Harder searches on other potentials found a form over 0.05 eV lower, in the bulk or at the interface, in none of 20 random cases, and on the faces in 4 of 20. None of those tests had a compound wire or SiO2. ", "lab_check": "Too few measurements could be compared to pass or fail our segregation energies at interfaces. Against the only one, a loosely measured enthalpy at Al's interface with Al₂O₃, r²SCAN bound the guest too weakly, by 57% of the measured size.", "clean_interface": {"method": "r²SCAN", "surface_cells_of_wire_and_partner": [6, 5], "angle_between_their_shortest_lattice_vectors_deg": 19.5, "wire_strain_percent": 0, "partner_principal_strains_percent": [1.4, -0.6], "wire_thickness_A": 13.3, "partner_thickness_A": 10.4, "wire_atoms_in_a_full_layer": 12, "wire_atoms_added_at_the_interface": 0, "wires_outer_layers": [{"atoms": 12, "spacing_from_the_partners_first_layer_A": 2.01}], "pairs_across_the_interface": {"Mo-Al": {"shortest_A": 2.73, "within_3.3_A": {"pairs_per_nm2": 21.4, "mean_A": 2.97}}, "Mo-N": {"shortest_A": 2.14, "within_2.7_A": {"pairs_per_nm2": 21.4, "mean_A": 2.39}}}, "work_of_separation_J_m2": 4.03, "work_of_parting_one_layer_within_the_wire_J_m2": 5.54, "found_by": "learned potentials' searches over translations and the number of the wire's atoms, with the lowest forms relaxed in r²SCAN. The orientation and termination were chosen, and the interface was kept sharp."}, "in_the_perfect_crystal": [{"form": "in place of Mo", "r²SCAN": {"site_without_the_guest": {"neighbours": "14 Mo at a mean 2.91 Å", "Voronoi_volume_A3": 15.6}, "guest_to_neighbours_A": {"Mo": [2.75, 2.75, 2.75, 2.75, 2.75, 2.75, 2.75, 2.75, 3.16, 3.16, 3.16, 3.16, 3.16, 3.16]}, "guest_Voronoi_volume_A3": 15.9, "largest_move_of_the_host_A": 0.02, "guest_Bader_charge_e": 0.69, "guest_Hirshfeld_moment_muB": 0.0}, "PBEsol": {"guest_Hirshfeld_moment_muB": 0.0}, "RPBE": {"guest_Hirshfeld_moment_muB": 0.0}}], "at_the_interface": [{"form": "in place of Mo, 1.0 Å from the plane", "such_places_per_nm2": 2.37, "r²SCAN": {"site_without_the_guest": {"neighbours": "2 N at a mean 2.58 Å, 10 Mo at a mean 2.89 Å and 3 Al at a mean 3.22 Å", "Voronoi_volume_A3": 15.0}, "guest_to_neighbours_A": {"N": [2.27, 2.58], "Mo": [2.68, 2.7, 2.8, 2.82, 2.83, 2.87, 3.11, 3.2, 3.23, 3.24], "Al": [2.87, 3.07, 3.36]}, "guest_Voronoi_volume_A3": 15.1, "largest_move_of_the_host_A": 0.09, "guest_Bader_charge_e": 0.93, "guest_Hirshfeld_moment_muB": 0.0, "segregation_energy_eV": -0.45}, "PBEsol": {"guest_Hirshfeld_moment_muB": 0.0}, "RPBE": {"guest_Hirshfeld_moment_muB": 0.0}}, {"form": "in place of Mo, 1.0 Å from the plane", "such_places_per_nm2": 2.37, "r²SCAN": {"site_without_the_guest": {"neighbours": "2 N at a mean 2.50 Å, 10 Mo at a mean 2.88 Å and 2 Al at a mean 3.09 Å", "Voronoi_volume_A3": 14.8}, "guest_to_neighbours_A": {"N": [2.33, 2.47], "Mo": [2.72, 2.73, 2.78, 2.8, 2.81, 2.81, 3.12, 3.15, 3.17, 3.2], "Al": [2.77, 3.31]}, "guest_Voronoi_volume_A3": 15.0, "largest_move_of_the_host_A": 0.07, "guest_Bader_charge_e": 0.91, "guest_Hirshfeld_moment_muB": 0.0, "segregation_energy_eV": -0.43}}, {"form": "in place of Mo, 1.0 Å from the plane", "such_places_per_nm2": 2.37, "r²SCAN": {"site_without_the_guest": {"neighbours": "2 N at a mean 2.47 Å, 9 Mo at a mean 2.85 Å and 1 Al at a mean 2.73 Å", "Voronoi_volume_A3": 14.8}, "guest_to_neighbours_A": {"N": [2.39, 2.42], "Mo": [2.67, 2.73, 2.75, 2.76, 2.77, 2.85, 3.12, 3.15, 3.22], "Al": [2.72]}, "guest_Voronoi_volume_A3": 15.0, "largest_move_of_the_host_A": 0.07, "guest_Bader_charge_e": 0.89, "guest_Hirshfeld_moment_muB": 0.0, "segregation_energy_eV": -0.39}}, {"form": "in place of Mo, 1.0 Å from the plane (the tightest site)", "such_places_per_nm2": 2.37, "r²SCAN": {"site_without_the_guest": {"neighbours": "2 N at a mean 2.46 Å, 10 Mo at a mean 2.87 Å and 1 Al at a mean 2.76 Å", "Voronoi_volume_A3": 14.7}, "guest_to_neighbours_A": {"N": [2.42, 2.44], "Mo": [2.67, 2.68, 2.75, 2.76, 2.85, 2.86, 3.04, 3.13, 3.15, 3.19], "Al": [2.75]}, "guest_Voronoi_volume_A3": 15.0, "largest_move_of_the_host_A": 0.07, "guest_Bader_charge_e": 0.87, "guest_Hirshfeld_moment_muB": 0.0, "segregation_energy_eV": -0.24}}, {"form": "in place of Mo, 1.0 Å from the plane", "such_places_per_nm2": 2.37, "r²SCAN": {"site_without_the_guest": {"neighbours": "1 N at a mean 2.14 Å and 10 Mo at a mean 2.88 Å", "Voronoi_volume_A3": 15.0}, "guest_to_neighbours_A": {"N": [2.1], "Mo": [2.71, 2.74, 2.76, 2.78, 2.78, 2.84, 3.05, 3.13, 3.19, 3.24]}, "guest_Voronoi_volume_A3": 15.4, "largest_move_of_the_host_A": 0.05, "guest_Bader_charge_e": 0.92, "guest_Hirshfeld_moment_muB": 0.0, "segregation_energy_eV": -0.17}}, {"form": "in place of Mo, 1.0 Å from the plane", "such_places_per_nm2": 2.37, "r²SCAN": {"site_without_the_guest": {"neighbours": "1 N at a mean 2.19 Å, 9 Mo at a mean 2.84 Å and 3 Al at a mean 3.22 Å", "Voronoi_volume_A3": 15.1}, "guest_to_neighbours_A": {"N": [2.14], "Mo": [2.7, 2.71, 2.74, 2.77, 2.8, 2.84, 3.12, 3.15, 3.22, 3.32], "Al": [2.94, 3.13, 3.46]}, "guest_Voronoi_volume_A3": 15.5, "largest_move_of_the_host_A": 0.05, "guest_Bader_charge_e": 0.86, "guest_Hirshfeld_moment_muB": 0.0, "segregation_energy_eV": -0.16}}, {"form": "in place of Mo, 3.2 Å from the plane (the roomiest site)", "such_places_per_nm2": 2.37, "r²SCAN": {"site_without_the_guest": {"neighbours": "14 Mo at a mean 2.90 Å", "Voronoi_volume_A3": 15.6}, "guest_to_neighbours_A": {"Mo": [2.73, 2.74, 2.74, 2.74, 2.74, 2.75, 2.79, 2.8, 3.09, 3.1, 3.15, 3.16, 3.17, 3.19]}, "guest_Voronoi_volume_A3": 15.9, "largest_move_of_the_host_A": 0.03, "guest_Bader_charge_e": 0.69, "guest_Hirshfeld_moment_muB": 0.0, "segregation_energy_eV": 0.09}}], "lowest_form": {"segregation_energy_eV": {"r²SCAN": -0.45, "PBEsol": -0.42, "RPBE": -0.37}, "agreement": "The methods agree on the sign. In r²SCAN, PBEsol and RPBE the interface binds the guest. They span 0.08 eV, or 18% of the largest."}, "cohesion": {"method": "The cell is parted between its two materials by 13 Å of vacuum, with a dipole correction, and relaxed. The change in the work of separation is the guest's energy on the faces less that in its lowest form at the interface (Rice and Wang's measure), so a positive one strengthens it and a negative one embrittles it. This is ideal brittle parting, with no plasticity, and it matters only as far as the guest gathers there. r²SCAN relaxed 3 of the potential's forms on the faces. The two materials stay joined at the cell's second interface.", "lab_check": "This sort missed its lab check, of the sign of a guest's effect on adhesion. With the guest in the lowest form that counted on either face, r²SCAN (in some cases r²SCAN+rVV10) had the right sign in 12 of 13 cases where it lowers a measured adhesion, and in 6 of 11 where it raises one (3 of 11 before we found values on oxides' faces unsound, and stopped counting them). With the guest kept on the wire's face those were 9 of 13 and 9 of 11. Most of the measurements are loose, and a bare face can be far more reactive than a real one.", "doubts": ["Some of these results are doubtful; see the notes after them."], "with_the_guest_on_the_face_of_the_wire": {"form": "in place of Mo, in the outermost plane of the face of Mo", "r²SCAN": {"site_without_the_guest": {"neighbours": "10 Mo at a mean 2.87 Å"}, "guest_to_neighbours_A": {"Mo": [2.75, 2.76, 2.76, 2.76, 2.76, 2.76, 3.16, 3.16, 3.16, 3.16]}, "largest_move_of_the_host_A": 0.03, "guest_Bader_charge_e": 0.52, "guest_Hirshfeld_moment_muB": 0.0, "change_in_work_function_eV": -0.01, "segregation_energy_eV": -0.18}, "PBEsol": {"guest_Hirshfeld_moment_muB": 0.0}, "RPBE": {"guest_Hirshfeld_moment_muB": 0.0}, "change_in_work_of_separation_eV_per_guest": {"r²SCAN": 0.26, "PBEsol": 0.24, "RPBE": 0.23}}, "with_the_guest_on_the_face_of_the_other_material": {"form": "added, 1.2 Å beyond the outermost plane of the face of AlN", "r²SCAN": {"guest_to_neighbours_A": {"N": [1.9, 1.91, 1.92]}, "largest_move_of_the_host_A": 0.36, "guest_Bader_charge_e": 1.96, "guest_Hirshfeld_moment_muB": 0.5, "change_in_work_function_eV": -1.13}, "PBEsol": {"guest_Hirshfeld_moment_muB": 0.2}, "RPBE": {"guest_Hirshfeld_moment_muB": 0.33}}, "notes_on_the_results": {"doubts": ["In r²SCAN, PBEsol and RPBE, on the faces, the cell without the guest is magnetic, and the guest can change its moments."]}}, "structure": {"about": "The lowest form at the interface, relaxed in r²SCAN, in Å, from the guest outwards. The interface is normal to z.", "cell": [[-2.729, 7.718, 0.0], [-10.914, 0.0, 0.0], [-1.044, -0.661, 23.784]], "atoms": "Nb 0.00 0.00 0.00; N 0.49 -1.21 1.86; N 0.47 1.87 1.72; Mo -2.68 0.01 -0.20; Mo 0.73 -2.59 -0.16; Mo -0.92 2.64 -0.20; Mo 0.88 1.28 -2.36; Mo 2.83 0.02 -0.17; Al 1.43 0.34 2.47; Mo -0.96 -1.29 -2.38; N -2.23 0.32 1.94; Al -1.31 -1.20 2.51; Mo 1.75 2.56 -0.20; Mo 1.75 -1.29 -2.34; Mo -1.84 1.29 -2.33; Mo -1.95 -2.58 -0.16; Al -1.33 1.88 2.45; N 3.20 0.33 1.97; Al 1.46 -2.74 2.49; N -2.21 -2.72 1.97; Mo 3.50 -2.58 -0.15; N -2.19 3.44 1.73; Al 1.43 3.44 2.42; Mo 3.62 1.29 -2.33; Mo -0.08 3.86 -2.34; Mo -3.74 2.53 -0.19; Mo -0.05 -0.01 -4.57; Mo -3.69 -1.30 -2.38; N 1.41 0.36 4.35; N 3.25 -2.73 1.98; Al -4.04 0.35 2.42; N -1.30 -1.18 4.39; N -1.30 1.92 4.33; Al 4.16 -1.19 2.48; N 3.26 3.44 1.70; Al 0.50 -1.18 4.97; Al 4.13 1.88 2.45; Mo 4.51 -1.28 -2.36; Mo 2.66 3.86 -2.37; Mo -4.58 1.27 -2.36; Mo 2.68 -0.02 -4.58; Mo 0.87 -2.58 -4.58; Mo -2.80 3.86 -2.37; Al 0.50 1.91 4.95; N 1.42 -2.73 4.36; Mo -0.96 2.56 -4.58; Mo -2.78 -0.01 -4.60; Al -2.23 0.37 4.93; N -4.96 -1.21 1.82; Al -4.00 -2.73 2.47; Mo 5.49 -0.08 -0.15; Mo 1.77 2.56 -4.57; Mo -1.87 -2.58 -4.60; N -4.98 1.93 1.76; N 1.44 3.42 4.31; Al -4.03 3.46 2.44; Al 3.23 0.36 4.93; N -4.05 0.37 4.32; Al -2.22 -2.74 4.94; N 4.17 -1.18 4.38; N 4.16 1.92 4.33; Mo 3.58 -2.58 -4.60; Mo -3.69 2.56 -4.57; Al -2.22 3.45 4.96; Al 3.24 -2.74 4.93; N -4.04 -2.73 4.35; Mo 6.18 -2.59 -0.16; N -4.01 3.43 4.33; Al 3.23 3.45 4.96; Mo -6.36 2.60 -0.19; Mo 4.50 2.56 -4.58; N 0.50 -1.17 6.84; Mo 0.86 1.27 -6.81; Mo -0.96 -1.31 -6.80; Mo 5.40 -0.01 -4.58; Al -4.95 -1.18 4.95; N 0.50 1.92 6.83; Mo -5.53 3.84 -2.33; Mo 1.77 -1.30 -6.81; Mo -1.87 1.27 -6.81; N -2.23 0.38 6.82; Al -4.95 1.91 4.94; N 3.23 0.38 6.82; Al 1.43 0.38 7.44; Al -1.32 -1.18 7.41; N -2.24 -2.74 6.84; Al -1.30 1.91 7.44; Mo 3.58 1.27 -6.80; Mo -0.05 3.84 -6.80; Mo -3.68 -1.31 -6.81; N -2.24 3.46 6.85; N 3.22 -2.74 6.83; Al 1.41 -2.71 7.44; Mo 6.32 -2.58 -4.57; Mo 4.50 -1.31 -6.80; Mo 2.68 3.84 -6.82; Mo -2.78 3.84 -6.82; N 3.22 3.46 6.84; Mo -4.60 1.27 -6.82; Al 1.42 3.45 7.46; Al -4.03 0.38 7.44; N -4.95 -1.17 6.84; Al 4.14 -1.18 7.41; N -4.96 1.92 6.83; Al 4.15 1.91 7.43; Al -4.05 -2.71 7.44; Mo -0.04 -0.01 -9.02; Al -4.04 3.45 7.46; Mo 2.67 -0.03 -9.02; N 1.44 0.39 9.32; Mo -2.78 -0.03 -9.03; Mo 0.86 -2.61 -9.04; N -1.32 -1.18 9.29; Mo -0.97 2.55 -9.06; Mo 1.77 2.56 -9.04; Mo -5.51 3.84 -6.81; Mo -1.85 -2.60 -9.05; N -1.29 1.92 9.32; N 1.40 -2.70 9.34; Al 0.47 -1.13 9.95; Mo 3.60 -2.60 -9.05; N 1.42 3.45 9.37; Mo -3.69 2.56 -9.04; N -4.02 0.39 9.32; Al -2.19 0.36 9.95; Al 0.51 1.90 10.01; N 4.14 -1.18 9.29; N 4.17 1.92 9.32; Mo 4.49 2.55 -9.06; Al 3.27 0.36 9.95; Mo 5.42 -0.01 -9.02; N -4.05 -2.70 9.34; Al -2.25 -2.72 9.96; N -4.04 3.45 9.37; Al -2.22 3.46 9.97; Al 3.20 -2.72 9.96; Al 3.24 3.46 9.97; Al -4.98 -1.13 9.95; Mo -0.92 -1.26 -11.19; Mo 0.82 1.19 -11.23; Al -4.95 1.90 10.01; Mo 6.31 -2.61 -9.04; Mo -1.92 1.26 -11.18; Mo 1.81 -1.34 -11.21; Mo 3.54 1.26 -11.18; Mo -0.06 3.79 -11.20; Mo -3.65 -1.34 -11.21; Mo 4.54 -1.26 -11.19; Mo -4.63 1.19 -11.23; Mo 2.68 3.86 -11.32; Mo -2.78 3.86 -11.32; Mo -5.52 3.79 -11.20"}, "run_times": ["relaxations with the learned potential PET-MAD, which propose the guest's sites, 3 runs (128 to 152 atoms): 142 to 198 s each on 16 vCPUs (AMD EPYC, Intel Xeon).", "r²SCAN relaxation, 13 runs (128 to 152 atoms): 151 to 1,417 s each on 8 vCPUs (AMD EPYC, Intel Xeon).", "r²SCAN single point, with a search for lower electronic states, in the DFT code, 3 runs (128 to 152 atoms): 35 to 108 s each on one H200.", "r²SCAN single point, with a search for lower electronic states, in the DFT code (128 atoms): 587 s on 16 vCPUs (AMD EPYC).", "PBEsol stresses of the perfect crystal, for its lattice, in the DFT code (1 atoms): 5 s on 16 vCPUs (AMD EPYC).", "PBEsol single point, with a search for lower electronic states, in the DFT code, 3 runs (128 to 152 atoms): 22 to 72 s each on one H200.", "PBEsol single point, with a search for lower electronic states, in the DFT code (128 atoms): 269 s on 16 vCPUs (AMD EPYC).", "RPBE stresses of the perfect crystal, for its lattice, in the DFT code (1 atoms): 4 s on 16 vCPUs (AMD EPYC).", "RPBE single point, with a search for lower electronic states, in the DFT code, 3 runs (128 to 152 atoms): 20 to 85 s each on one H200.", "RPBE single point, with a search for lower electronic states, in the DFT code (128 atoms): 164 s on 16 vCPUs (AMD EPYC).", "r²SCAN single point, with a search for lower electronic states, in the DFT code, 10 runs (152 to 153 atoms): 39 to 103 s each on one H100.", "PBEsol single point, with a search for lower electronic states, in the DFT code, 4 runs (152 to 153 atoms): 29 to 104 s each on one H100.", "RPBE single point, with a search for lower electronic states, in the DFT code, 4 runs (152 to 153 atoms): 39 to 76 s each on one H100.", "r²SCAN relaxation (152 atoms): 31 s on one H200.", "r²SCAN relaxation, 4 runs (152 to 153 atoms): 30 to 65 s each on one H100."]}